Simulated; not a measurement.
{"material": "amorphous SiO₂/largely crystalline HfO₂ with an oxide layer of 75% Ga and 25% Sm", "family": "dipole layers between amorphous silica and largely crystalline hafnia", "design": {"dopant": "Ga", "codopant": "Sm", "share": 25}, "added_cations_1e14_per_cm2": {"Ga": 5.44, "Sm": 1.81}, "method": "Learned potentials made this structure. NEP89 quenched the two films, and PET-MAD relaxed them, and then, with every mass set to 25 u, melted the middle of the stack at 5000 K, held it at 3200 K for 4.5 ps, cooled it to 1400 K in 9 ps and then to 100 K, and relaxed it. r²SCAN in our DFT code at 500 eV (PAW, Γ point, dipole correction) then relaxed it for up to 12 steps, towards 0.12 eV/Å. Atoms tagged 0 stayed where the potentials put them, and those tagged 2 moved as one body. The undoped stacks' and crystalline oxides' values were calculated beforehand in our DFT code, with the same PAW files. A threshold shift is the vacuum step of a blank, which is the same stack with a layer of HfO₂, less this stack's. The learned potential is poor for open 4f shells, so it melted Y in place of Sm, and only the DFT relaxation tells the two apart. There Sm is trivalent, with its 4f electrons held in the core, so their levels are left out of the gap.", "check_against_measurements": "This method missed its check: for six elements, differences between mean shifts were 0.32 V off, where 0.25 was allowed and predicting no change gives 0.44. That supports a large change's direction, and not its size. The other quantities are unchecked. No measured shift was compared for Ga. No measured shift was compared for Sm.", "limits": "There is no silicon channel, gate metal or fixed charge, and the layer was put at the interface by hand. The potentials have no explicit long-range electrostatics. PET-MAD's energies favour large dipoles more than r²SCAN's do, so it probably exaggerates differences between layers. The slab's free faces can set its gap. The melt's height is fixed by an assumed volume for each oxide, which the added thickness mostly repeats.", "note": "This is one small glass. Its step scatters from glass to glass by 0.6 to 1.2 V, depending on the layer, so only the mean of many is a prediction. A state's shares are as our DFT code divides it among the atoms, and another division would give other shares.", "caution": "Some of these results are doubtful; see the notes after them.", "zero_of_the_shifts": "The blank only adds HfO₂ to HfO₂, which should shift nothing, yet its vacuum step lies 0.26 ± 0.05 V from that of the stack with no layer, for an unknown cause. So the zero of these shifts is unsure by about that much, and those from the blank were mostly more negative than the measured ones. This layer's mean shift is negative from the blank and positive from the stack with no layer, so the calculation doesn't show which way it moves a threshold.", "threshold_shift_of_all_cells_V": {"mean": -0.118, "standard_error": 0.086, "cells": 127, "mean_from_the_stack_with_no_layer": 0.145}, "r2SCAN": {"vacuum_step_hafnia_less_silica_eV": -1.752, "slab_gap_eV": 3.847, "highest_filled_state_shares": {"Si": 0.03, "O": 0.95, "Hf": 0.0, "Ga": 0.02, "Sm": 0.0}, "lowest_empty_state_shares": {"Si": 0.07, "O": 0.56, "Hf": 0.11, "Ga": 0.21, "Sm": 0.05}, "threshold_shift_V": -0.223, "largest_force_left_eV_per_angstrom": 0.062, "dopants": {"Ga": {"effective_coordination_number": 4.35, "oxygen_bond_angstrom": 1.888, "share_of_its_oxygens_on_Si": 0.57, "share_of_its_oxygens_on_Hf": 0.38}, "Sm": {"effective_coordination_number": 5.18, "oxygen_bond_angstrom": 2.294, "share_of_its_oxygens_on_Si": 0.6, "share_of_its_oxygens_on_Hf": 0.6}}, "Si_O_Si_bridges": 40, "oxygens_on_one_Si": 15, "O_O_bonds": 0}, "structure_from_the_learned_potentials": {"cell_angstrom": [10.5, 10.5, 29.0], "elements": "Si Si O O O Si O Si Si O O Si O O Si O O O O O O Si O O Si Si Si Si O O O Si O O O O Si O Si O O O O O Si O O O Si O O Si O Si O O Si O O O Si O Si O O O O O Si O Si O O O O Hf O Hf O Hf O O Hf O Hf Hf O O Hf O O O Hf O Hf O Hf O O O Hf O Hf O Hf Hf O Hf O O O O O O O O O O O O Hf O O O O Hf Hf O O Hf O O O Hf Hf Hf O Hf O O Hf O O O Ga O O Sm O Ga Ga O O O O Sm O Ga O Ga O O O Ga", "tags": "01101100010001111011011010111101100111011111110010010011101000001100010021211111222212222112121221111122111221211121212122121212122221222111221111111111111111111111", "positions_angstrom": [[5.265, 9.789, 6.47], [7.602, 5.712, 9.506], [4.206, 5.59, 14.423], [4.364, 3.748, 6.874], [8.668, 5.174, 10.619], [3.084, 4.411, 14.702], [2.082, 4.79, 7.525], [4.171, 7.804, 8.483], [0.012, 1.104, 7.196], [3.688, 9.924, 12.115], [4.382, 6.175, 8.202], [0.307, 8.926, 6.205], [2.952, 1.602, 7.68], [9.256, 7.838, 15.51], [8.962, 8.877, 11.479], [0.257, 2.739, 13.906], [7.191, 5.974, 12.8], [5.263, 8.869, 7.847], [0.096, 10.211, 14.77], [9.633, 8.499, 12.966], [6.665, 4.502, 8.995], [3.633, 8.345, 11.754], [1.796, 2.93, 9.41], [0.81, 10.486, 6.308], [9.433, 9.149, 14.451], [8.231, 9.89, 6.442], [4.894, 7.032, 14.254], [6.652, 7.102, 11.836], [6.156, 3.02, 13.724], [1.949, 1.837, 12.17], [0.596, 0.721, 8.695], [5.332, 2.646, 15.113], [2.326, 4.248, 13.324], [3.448, 6.298, 5.834], [4.139, 8.991, 5.544], [9.404, 10.356, 11.179], [3.217, 0.945, 11.692], [9.622, 2.684, 11.106], [2.056, 1.378, 9.013], [2.457, 7.863, 12.763], [9.313, 8.07, 10.088], [5.997, 3.735, 16.085], [6.527, 6.677, 10.293], [7.745, 1.962, 9.364], [9.942, 4.151, 10.573], [4.491, 1.786, 12.178], [1.498, 8.148, 5.414], [10.365, 4.466, 9.001], [1.204, 3.229, 12.694], [6.758, 9.815, 5.783], [2.825, 8.132, 7.624], [6.565, 3.006, 9.563], [8.307, 6.558, 8.294], [2.994, 7.885, 6.017], [3.876, 8.028, 10.152], [2.939, 0.638, 10.119], [6.03, 2.225, 12.258], [8.932, 0.849, 6.833], [7.386, 8.54, 11.836], [9.318, 9.075, 5.516], [3.603, 5.219, 7.094], [0.397, 2.699, 7.086], [4.455, 2.186, 7.481], [5.073, 0.924, 6.644], [6.261, 3.341, 11.137], [0.642, 4.398, 11.658], [5.297, 2.321, 8.88], [10.45, 8.149, 7.623], [1.056, 3.74, 8.195], [6.335, 6.854, 15.019], [9.045, 8.014, 8.453], [8.076, 9.159, 7.875], [2.154, 5.724, 23.526], [2.018, 1.933, 19.377], [9.15, 5.724, 23.523], [9.203, 8.61, 18.362], [5.665, 1.1, 15.505], [3.858, 6.007, 19.453], [0.216, 7.234, 17.891], [7.482, 0.873, 19.419], [9.143, 2.914, 23.582], [2.148, 0.473, 23.532], [0.401, 1.765, 23.16], [0.405, 0.512, 21.577], [9.094, 3.255, 17.39], [9.156, 9.603, 22.063], [9.154, 0.475, 23.534], [0.4, 3.238, 21.774], [3.902, 7.013, 23.159], [8.839, 1.852, 15.85], [2.066, 7.12, 19.546], [5.651, 8.163, 23.586], [7.462, 5.899, 19.492], [5.647, 0.473, 23.519], [2.071, 8.481, 18.007], [7.409, 0.506, 21.576], [2.152, 4.351, 22.055], [9.159, 4.674, 20.011], [2.112, 4.588, 19.809], [0.385, 9.809, 17.984], [5.642, 3.405, 18.231], [3.929, 2.206, 17.804], [9.147, 4.349, 22.057], [7.388, 5.76, 21.576], [0.315, 5.864, 19.51], [3.84, 0.825, 19.352], [0.291, 4.582, 17.906], [5.645, 4.353, 22.059], [2.154, 2.916, 23.583], [7.499, 4.533, 18.035], [2.152, 8.166, 23.584], [9.14, 9.908, 19.96], [2.212, 9.877, 19.841], [5.65, 1.882, 19.67], [7.406, 8.484, 21.774], [9.312, 1.912, 19.134], [5.647, 5.721, 23.537], [5.69, 9.886, 19.792], [3.89, 0.504, 21.571], [9.074, 7.185, 19.76], [5.652, 9.595, 22.055], [5.644, 2.914, 23.583], [3.906, 7.453, 17.93], [3.903, 8.48, 21.766], [7.874, 10.137, 17.799], [3.897, 1.764, 23.152], [2.199, 3.458, 17.913], [3.899, 3.228, 21.758], [5.666, 4.586, 19.923], [7.401, 7.013, 23.16], [0.405, 8.484, 21.764], [0.406, 5.761, 21.572], [7.394, 3.234, 21.764], [0.436, 0.698, 19.453], [0.404, 7.017, 23.154], [2.153, 9.602, 22.057], [3.906, 5.757, 21.575], [5.537, 8.546, 18.309], [3.943, 4.676, 17.974], [7.435, 7.552, 17.714], [7.397, 1.767, 23.155], [9.157, 8.164, 23.586], [9.114, 4.666, 15.797], [5.715, 7.05, 19.658], [2.35, 8.812, 14.448], [7.937, 9.774, 14.88], [0.687, 2.26, 16.919], [7.358, 4.831, 14.589], [4.18, 8.317, 14.827], [4.367, 10.159, 15.845], [7.456, 0.655, 16.211], [3.804, 9.962, 17.756], [5.049, 7.452, 12.519], [7.138, 1.104, 12.184], [1.72, 7.91, 15.954], [0.332, 6.065, 16.043], [7.183, 2.034, 17.703], [8.474, 1.336, 10.912], [2.83, 0.008, 14.978], [0.137, 1.522, 15.255], [2.121, 4.696, 15.968], [5.926, 9.278, 16.438], [3.773, 2.956, 14.986], [7.331, 8.166, 15.85]]}, "structure_after_r2SCAN": {"cell_angstrom": [10.5, 10.5, 29.0], "elements": "Si Si O O O Si O Si Si O O Si O O Si O O O O O O Si O O Si Si Si Si O O O Si O O O O Si O Si O O O O O Si O O O Si O O Si O Si O O Si O O O Si O Si O O O O O Si O Si O O O O Hf O Hf O Hf O O Hf O Hf Hf O O Hf O O O Hf O Hf O Hf O O O Hf O Hf O Hf Hf O Hf O O O O O O O O O O O O Hf O O O O Hf Hf O O Hf O O O Hf Hf Hf O Hf O O Hf O O O Ga O O Sm O Ga Ga O O O O Sm O Ga O Ga O O O Ga", "tags": "01101100010001111011011010111101100111011111110010010011101000001100010021211111222212222112121221111122111221211121212122121212122221222111221111111111111111111111", "positions_angstrom": [[5.265, 9.789, 6.47], [7.587, 5.726, 9.485], [4.414, 5.686, 14.254], [4.364, 3.748, 6.874], [8.67, 5.234, 10.599], [3.305, 4.492, 14.49], [2.082, 4.79, 7.525], [4.171, 7.804, 8.483], [0.012, 1.104, 7.196], [3.785, 9.991, 12.079], [4.382, 6.175, 8.202], [0.307, 8.926, 6.205], [2.952, 1.602, 7.68], [9.431, 8.058, 15.442], [9.046, 8.95, 11.4], [0.513, 2.917, 13.912], [7.275, 6.159, 12.646], [5.263, 8.869, 7.847], [0.313, 10.329, 14.559], [9.721, 8.553, 12.871], [6.665, 4.502, 8.995], [3.687, 8.418, 11.7], [1.793, 2.929, 9.411], [0.81, 10.486, 6.308], [9.595, 9.308, 14.312], [8.231, 9.89, 6.442], [5.059, 7.154, 14.146], [6.694, 7.268, 11.7], [6.353, 2.987, 13.592], [2.026, 1.91, 12.102], [0.596, 0.721, 8.695], [5.494, 2.713, 14.97], [2.544, 4.374, 13.1], [3.448, 6.298, 5.834], [4.139, 8.991, 5.544], [9.53, 10.416, 11.091], [3.29, 0.997, 11.646], [9.528, 2.771, 11.157], [2.056, 1.378, 9.013], [2.496, 7.964, 12.696], [9.38, 8.08, 10.061], [6.13, 3.842, 15.905], [6.52, 6.763, 10.191], [7.81, 1.972, 9.23], [9.927, 4.195, 10.566], [4.56, 1.855, 12.096], [1.498, 8.148, 5.414], [10.365, 4.466, 9.001], [1.364, 3.337, 12.614], [6.758, 9.815, 5.783], [2.825, 8.132, 7.624], [6.613, 2.987, 9.489], [8.307, 6.558, 8.294], [2.994, 7.885, 6.017], [3.885, 8.068, 10.119], [2.956, 0.637, 10.099], [6.125, 2.181, 12.156], [8.932, 0.849, 6.833], [7.448, 8.687, 11.704], [9.318, 9.075, 5.516], [3.603, 5.219, 7.094], [0.397, 2.699, 7.086], [4.455, 2.186, 7.481], [5.073, 0.924, 6.644], [6.394, 3.314, 11.071], [0.66, 4.45, 11.616], [5.297, 2.321, 8.88], [10.45, 8.149, 7.623], [1.056, 3.74, 8.195], [6.502, 6.982, 14.893], [9.045, 8.014, 8.453], [8.076, 9.159, 7.875], [2.38, 5.901, 23.291], [2.27, 2.093, 19.222], [9.376, 5.901, 23.287], [9.428, 8.752, 18.127], [5.848, 1.194, 15.4], [4.075, 6.164, 19.234], [0.445, 7.377, 17.698], [7.704, 1.022, 19.205], [9.369, 3.091, 23.347], [2.374, 0.65, 23.297], [0.627, 1.942, 22.925], [0.63, 0.689, 21.341], [9.297, 3.422, 17.239], [9.382, 9.78, 21.827], [9.38, 0.652, 23.298], [0.626, 3.415, 21.538], [4.128, 7.19, 22.923], [9.084, 1.988, 15.701], [2.283, 7.272, 19.359], [5.877, 8.34, 23.35], [7.671, 6.085, 19.257], [5.873, 0.65, 23.283], [2.282, 8.642, 17.84], [7.635, 0.683, 21.34], [2.378, 4.528, 21.819], [9.372, 4.83, 19.758], [2.336, 4.746, 19.593], [0.597, 9.964, 17.756], [5.855, 3.56, 18.035], [4.15, 2.347, 17.593], [9.373, 4.526, 21.821], [7.614, 5.937, 21.341], [0.53, 6.02, 19.284], [4.068, 0.985, 19.145], [0.53, 4.713, 17.69], [5.87, 4.53, 21.823], [2.38, 3.093, 23.348], [7.693, 4.699, 17.812], [2.378, 8.343, 23.349], [9.369, 10.069, 19.722], [2.42, 10.037, 19.615], [5.872, 2.048, 19.468], [7.632, 8.661, 21.538], [9.512, 2.08, 18.965], [5.873, 5.898, 23.301], [5.913, 10.056, 19.574], [4.116, 0.681, 21.336], [9.298, 7.348, 19.546], [5.878, 9.772, 21.82], [5.87, 3.091, 23.348], [4.114, 7.595, 17.729], [4.129, 8.657, 21.53], [8.094, 10.284, 17.572], [4.122, 1.941, 22.917], [2.43, 3.594, 17.745], [4.125, 3.405, 21.522], [5.888, 4.763, 19.7], [7.627, 7.19, 22.925], [0.63, 8.661, 21.528], [0.632, 5.938, 21.336], [7.62, 3.411, 21.528], [0.657, 0.885, 19.187], [0.63, 7.194, 22.919], [2.379, 9.779, 21.821], [4.132, 5.934, 21.339], [5.735, 8.687, 18.126], [4.161, 4.825, 17.769], [7.623, 7.688, 17.555], [7.623, 1.944, 22.919], [9.383, 8.341, 23.35], [9.318, 4.783, 15.642], [5.918, 7.22, 19.482], [2.48, 9.015, 14.306], [8.115, 9.955, 14.684], [0.923, 2.292, 16.861], [7.552, 4.888, 14.367], [4.318, 8.435, 14.695], [4.552, 10.257, 15.673], [7.676, 0.816, 16.023], [4.012, 10.105, 17.562], [5.126, 7.59, 12.416], [7.154, 0.999, 12.011], [1.917, 8.121, 15.812], [0.577, 6.187, 15.782], [7.406, 2.195, 17.507], [8.521, 1.342, 10.79], [3.03, 0.19, 14.806], [0.387, 1.614, 15.174], [2.369, 4.76, 15.772], [6.113, 9.377, 16.253], [3.953, 3.021, 14.746], [7.511, 8.308, 15.682]]}, "notes_on_the_results": {"known_limit": "Where our DFT code holds a lanthanide's 4f shell in the core, it uses pslibrary's PAW files with an added f projector. That projector was set by agreement with VASP, so a repeat in VASP isn't wholly independent. "}, "run_times": ["melt and quench of 2 cells with the learned potential PET-MAD, 64 runs (164 atoms): 2,119 to 5,181 s each on 4 vCPUs (AMD EPYC, Intel Xeon).", "r²SCAN relaxation in our DFT code, 128 runs (164 atoms): 123 to 855 s each on 16 vCPUs (AMD EPYC, Intel Xeon).", "HSE06 single point in our DFT code, 4 runs (164 atoms): 440 to 937 s each on 16 vCPUs (AMD EPYC, Intel Xeon)."]}